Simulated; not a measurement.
{"material": "P2₁/c ZrO₂(11-1) on Im-3m Ta(100)", "what": "A dielectric film's permittivity, and the inverse capacitance of its ideal interface, calculated in r²SCAN+rVV10", "check_against_measurements": "The interface capacitance from this method failed its check against measurements, so it is only an ideal, abrupt interface's and shouldn't be taken for a real device's. On six measured capacitors it did worse than guessing, being about 60 m²/F too low for two of amorphous Al₂O₃, for which sapphire stood in, and from 7 too low to 9 too high for the others. The permittivities were far better than guessing, but also missed the bars that were set beforehand: the static one through a few crystals with soft modes, and the electronic one narrowly.", "cell": {"method": "Both lattices are from r²SCAN+rVV10 in VASP, and the electrode is strained to fit the film. This is the pair's smallest fit, whose faces needn't be those that would grow. The learned potential PET-MAD, with D3's dispersion, relaxed 32 placings and chose the endings and how the two lie. r²SCAN+rVV10 in our DFT code then relaxed the stack to 0.01 eV/Å, within any symmetry that it nearly had, and with the electrode's last 3 Å held where that potential left it. The DFT runs have no spin. It wasn't searched for unstable modes, and nothing tests whether the two would react.", "film": {"bulk_lattice_lengths_A": [5.141, 5.22, 5.318], "atoms": 84, "thickness_between_outer_atoms_A": 21.6, "plane_at_the_interface_before_relaxing": "2 O"}, "electrode": {"bulk_lattice_lengths_A": [3.294, 3.294, 3.294], "atoms": 24, "thickness_between_outer_atoms_A": 8.0, "plane_at_the_interface_before_relaxing": "4 Ta", "strain_in_the_plane": "+3.1% and −0.6%"}, "shortest_distance_across": "2.12 Å, from the electrode's Ta to the film's O"}, "definitions": "The permittivity is along the film's normal. For a film of thickness t, 1/C per area is t/(ε ε₀) plus this one interface's inverse capacitance, and a capacitor's other interface adds its own. t counts from where the film would begin if all its atoms had the density of its middle, and each Å by which that plane is moved into the film adds 11.29/ε m²/F. A negative value only means that the film acts thinner than t. The added oxide thickness is the same quantity in Å of SiO₂. The electrode's imperfect screening is included. A small part of that, the Fermi level's rise within its bands, was worked out from its levels outside the program. Here t counts from 0.93 Å above the electrode's highest atom. Our DFT code's own output counts t from the input's dielectric_boundary, midway between the two sides, and lacks that small part, so it prints another value.", "with_relaxed_ions": {"method": "r²SCAN+rVV10, on 4×4 k-points with 0.15 eV of Gaussian smearing. A charged sheet over the film draws in 3×10¹² electrons per cm², and the values come from a straight line through the potential's change in the film. The ions relax in its field, at 0 K, with the film free along its normal and in shear but clamped in its plane. Constant forces cancel those that the first relaxation left.", "program": "Our DFT code (PAW, 500 eV)", "known_error": "The permittivity was a median of 4% from measurements at room temperature, on 39 crystals, but four of the five measured above 30 came out 18 to 110% too high. The inverse capacitance failed its check, and in trials on about 40 stacks a thicker film, a tighter relaxation or an electrode's finer k-mesh moved it by up to 0.8 m²/F, but for one that then fell into another structure.", "errors_from_the_lines_bend_and_any_leak_alone": {"permittivity": 0.07, "inverse_capacitance_m2_per_F": 0.02}, "static_permittivity": 19.4, "inverse_interface_capacitance_m2_per_F": -0.5, "added_oxide_thickness_A": -0.2}, "with_frozen_ions": {"method": "r²SCAN+rVV10, on 4×4 k-points with 0.15 eV of Gaussian smearing. A charged sheet over the film draws in 3×10¹² electrons per cm², and the values come from a straight line through the potential's change in the film. The ions are frozen.", "program": "Our DFT code (PAW, 500 eV)", "known_error": "The permittivity was 5% too high on average, against 36 measured crystals. This inverse capacitance wasn't compared with measurements. A k-mesh twice as fine moved it by up to 0.3 m²/F on ten electrodes. VASP repeated it within 0.5 on five of the six stacks that had a value in both codes.", "errors_from_the_lines_bend_and_any_leak_alone": {"permittivity": 0.03, "inverse_capacitance_m2_per_F": 0.2}, "electronic_permittivity": 4.83, "inverse_interface_capacitance_m2_per_F": -3.4, "added_oxide_thickness_A": -1.2}, "bulk_crystal": {"method": "The dielectric response of the film's bulk crystal in r²SCAN+rVV10, along the film's normal, at 0 K and in a fixed cell", "program": "our DFT code", "known_error": "Against measurements, the electronic value was 5% too high on average (41 crystals). The static one was a median of 5% off (43), but up to 60% too high where a mode is soft, and over three times too high in rutile.", "pressure_at_this_lattice_GPa": -0.6, "static_permittivity": 19.4, "electronic_permittivity": 4.82}, "structure": {"about": "As relaxed above. The first 84 atoms are the film's.", "cell_in_the_plane_A": [[6.774, 0.0], [3.25, 6.566]], "symbols": "O O O Zr O Zr Zr O Zr O O O O O O Zr O Zr Zr O Zr O O O O O O Zr O Zr Zr O Zr O O O O O O Zr O Zr Zr O Zr O O O O O O Zr O Zr Zr O Zr O O O O O O Zr O Zr Zr O Zr O O O O O O Zr O Zr Zr O Zr O O O Ta Ta Ta Ta Ta Ta Ta Ta Ta Ta Ta Ta Ta Ta Ta Ta Ta Ta Ta Ta Ta Ta Ta Ta", "positions_A": "7.69 4.57 36.66; 4.70 3.70 36.23; 6.19 0.34 36.13; 2.68 4.66 35.78; 2.52 2.53 35.77; 4.54 1.74 35.51; 1.20 1.04 35.24; 3.16 0.15 35.50; 6.31 4.65 35.24; 6.51 2.48 34.72; 4.30 5.61 34.53; 8.27 4.75 34.17; 4.29 2.05 33.55; 1.49 1.31 33.16; 6.05 4.44 32.94; 6.27 2.25 32.61; 6.07 0.19 32.48; 4.53 5.82 32.38; 8.01 5.20 32.18; 3.21 4.28 32.04; 2.99 2.25 31.92; 3.25 0.05 31.61; 7.79 3.15 31.41; 4.95 2.37 31.04; 4.31 6.28 30.36; 8.26 5.46 29.98; 2.77 2.03 29.77; 6.26 6.38 29.46; 6.06 4.34 29.33; 8.03 3.44 29.19; 4.75 2.78 29.03; 6.72 1.88 28.89; 9.77 6.41 28.78; 3.24 4.19 28.44; 4.53 0.76 28.26; 4.96 6.51 27.87; 7.82 3.87 27.19; 5.00 3.06 26.82; 9.54 6.19 26.62; 3.01 3.98 26.29; 2.81 1.94 26.17; 4.78 1.04 26.04; 1.50 0.37 25.87; 6.72 6.04 25.74; 6.51 4.00 25.61; 6.77 1.79 25.29; 4.52 4.92 25.09; 8.48 4.12 24.71; 4.57 1.45 24.04; 1.75 0.64 23.65; 6.28 3.78 23.46; 6.54 1.57 23.14; 9.59 6.10 22.98; 4.78 5.19 22.86; 8.27 4.54 22.70; 3.46 3.63 22.58; 3.26 1.59 22.46; 6.76 5.94 22.11; 1.26 2.52 21.93; 5.22 1.72 21.57; 4.58 5.56 20.85; 8.52 4.80 20.48; 3.03 1.36 20.31; 6.53 5.72 19.94; 6.33 3.68 19.75; 1.52 2.78 19.72; 5.01 2.09 19.57; 6.97 1.21 19.47; 3.28 5.75 19.27; 3.50 3.51 18.97; 4.78 0.09 18.75; 5.26 5.96 18.32; 8.12 3.07 17.68; 5.16 2.30 17.38; 3.03 5.45 17.19; 3.23 3.27 16.84; 3.24 1.28 15.99; 5.19 0.31 16.53; 5.06 6.23 16.23; 7.05 5.30 16.13; 6.63 3.23 16.17; 7.18 1.21 16.02; 4.73 4.22 15.73; 2.11 3.73 15.06; 2.10 2.96 6.00; 7.21 1.32 7.41; 2.10 2.96 9.04; 7.22 1.35 10.73; 2.10 2.89 12.33; 6.86 1.02 13.93; 5.48 2.96 6.00; 3.82 1.32 7.41; 5.49 2.95 9.04; 3.78 1.34 10.72; 5.53 3.01 12.41; 3.87 1.24 13.92; 5.41 6.24 6.00; 3.76 4.60 7.41; 5.41 6.24 9.04; 3.80 4.57 10.72; 5.40 6.25 12.37; 3.70 4.65 13.90; 8.80 6.24 6.00; 7.14 4.60 7.41; 8.81 6.25 9.02; 7.13 4.57 10.72; 8.76 6.20 12.16; 7.40 4.83 13.95"}, "run_times": ["structure search with the learned potential PET-MAD and D3 (108 atoms): 284 s on 16 vCPUs (AMD EPYC).", "r²SCAN+rVV10 relaxation of the stack in our DFT code (108 atoms): 507 s on 16 vCPUs (AMD EPYC).", "r²SCAN+rVV10 gating of the stack with frozen ions in our DFT code (108 atoms): 719 s on 16 vCPUs (AMD EPYC).", "r²SCAN+rVV10 gating of the stack with relaxed ions in our DFT code (108 atoms): 1,400 s on 32 vCPUs (AMD EPYC).", "r²SCAN+rVV10 dielectric response of the bulk crystal in our DFT code (12 atoms): 55 s on 16 vCPUs (AMD EPYC)."]}